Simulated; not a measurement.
{"formula": "ZrSe2", "space_group": "P2_1/m", "property": "band gap", "method": {"name": "HSE06, without phonons or spin–orbit coupling, but for the values that name the coupling", "program": "dft", "known_error": "In our tests on 150 semiconductors to which it gave 1 to 4 eV, HSE06 missed the measured gap by 0.3 eV on average, and was up to about 1 eV too narrow in ionic ones."}, "notes": ["HSE06's band edges were sought on its k-mesh, at points where the ground state's bands lie at or near their edges, and where its own levels pointed to a narrower gap. So a place that symmetry doesn't fix is usually taken from those bands, and is only rough.", "Coordinates of k are in the reciprocal axes of the conventional cell."], "values": {"band_gap_eV": 1.29, "gap_type": "indirect", "valence_top_at": "Γ", "conduction_bottom_at": "zone-boundary point k = (0.5, 0, 0)", "least_direct_gap_eV": 1.62, "least_direct_gap_at": "near k = (0.4, 0, −0.03)", "band_gap_with_spin_orbit_eV": 1.27}, "measured": ["Measured on ZrSe2 (P-3m1): band gap 1.18 eV.", "Measured on ZrSe2 (P-3m1): smallest direct gap 1.61 eV."], "structure": {"cell": {"a": 5.414, "b": 3.97, "c": 6.935, "beta": 107.93}, "sites": [["Zr", "2e", 0.1346, 0.25, 0.2737], ["Se", "2e", 0.7232, 0.25, 0.4308], ["Se", "2e", 0.7281, 0.25, 0.9352]], "relaxed_in": "r²SCAN", "starting_structure": "a calculated one from the Alexandria database"}, "ground_state": {"method": "r²SCAN", "program": "dft", "energy_above_hull_meV_per_atom": 72, "band_gap_eV": 0.9, "magnetic_order": "none"}, "notes_on_the_results": {"notes": ["The gap with spin–orbit coupling is HSE06's, less the 0.02 eV that the coupling takes from the gap in r²SCAN on this structure.", "The remaining notes are on the crystal's structure and ground state.", "The crystal lies 72 meV per atom above another structure of this formula, one from the Materials Project in space group P-3m1."]}, "run_times": {"this_property": ["HSE06 single point with band energies (6 atoms, 120 k-points, bands at 5 k-points): 24 s on 16 vCPUs (AMD EPYC).", "r²SCAN+SOC single point with band energies (6 atoms, 100 k-points, with a search for the band edges over many further k-points): 10 s on 16 vCPUs (AMD EPYC).", "Together these used 9.1 vCPU-minutes.", "Of these, the runs added for a study of the band edges with spin–orbit coupling (methods run: r²SCAN+SOC) used 2.7 vCPU-minutes.", "A calculation may also rest on runs that weren't added for it."]}}